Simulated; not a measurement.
{"formula": "Ca2Co4Ge3P", "space_group": "P4mm", "property": "magnetic moments under pressure", "method": {"name": "r²SCAN, from cells of slightly less and more volume with the shape and atoms relaxed, at 0 K", "program": "dft", "known_error": "In our tests of r²SCAN on three strongly magnetic metals, the net moment's fall with pressure was within 12% of the measured one in two of them, but three times too small in YFe₂, and in 29 crystals whose d ln m/d ln V was 1 or more, another meta-GGA found no magnetic order in half, and typically differed by a factor of two in the rest."}, "notes": ["The remaining notes are on the crystal's structure and ground state.", "r²SCAN can give a metal moments that are too large, or that the real one lacks, and can choose the wrong order."], "caution": "The crystal's structure or ground state is in some doubt; see the notes after the results.", "structure": {"cell": {"a": 3.921, "c": 10.083}, "sites": [["Ca", "1a", 0, 0, 0], ["Ca", "1b", 0.5, 0.5, 0.4923], ["Co", "2c", 0.5, 0, 0.2344], ["Co", "2c", 0.5, 0, 0.7476], ["Ge", "1a", 0, 0, 0.3583], ["Ge", "1a", 0, 0, 0.6267], ["Ge", "1b", 0.5, 0.5, 0.8674], ["P", "1b", 0.5, 0.5, 0.1355]], "relaxed_in": "r²SCAN", "starting_structure": "a calculated one, made by putting other elements into a structure from the Materials Project or the Crystallography Open Database and relaxing it with the learned potential PET-OMat"}, "values": {"log_moment_slope_with_log_volume": 2.28, "hydrostatic_bulk_modulus_GPa": 100}, "ground_state": {"method": "r²SCAN", "program": "dft", "energy_above_hull_meV_per_atom": 0, "magnetic_order": "ferromagnetic", "kind_of_order_is_decided_in_this_method": false}, "notes_on_the_results": {"notes": ["With 2% less and more volume (steps of 0.02 in ln V), and the shape and atoms relaxed, in the same magnetic order, the pressure changes by +2.12 and −1.88 GPa, which is a bulk modulus of 100 GPa. Each 1% of volume changes a by 0.27% and c by 0.46%.", "The integral of the spin density's size, which is 0.14 μB per atom, changes by −4.64% when squeezed and by +4.49% when stretched, so d ln m/d ln V is 2.28. The net moment changes by −0.040 and +0.034 μB per formula unit.", "The remaining notes are on the crystal's structure and ground state.", "The magnetic order is undecided, since the lowest states are too close to rank with confidence."]}, "run_times": {"this_property": ["r²SCAN relaxation in a fixed cell, 7 runs (10 atoms, 588 k-points, spin-polarised): from 27 s (2 steps) to 52 s (4 steps) on 16 vCPUs (AMD EPYC), summing to 4.2 min."]}}